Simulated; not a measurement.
{"title": "The resistivity that Pd2Si's own point defects add", "method": "Plane-wave PAW DFT, at 570 eV with a Fermi–Dirac smearing of 0.1 eV. In a small cell of 81 sites, r²SCAN relaxed each defect from one or more shaken starts with no symmetry, and the lowest end was searched for lower electronic and magnetic states in each functional but LAK, which is run without spin, and only where r²SCAN finds no moment. A moment that gains under 0.01 eV is dropped. That form, and up to two within 0.2 eV of it, were then relaxed with their symmetry held in a large cell of 180 sites at the crystal's own lattice, which chose between them. The resistivity is that of a lone defect in the infinite metal, to all orders in the large cell's self-consistent potential (on 4×4×4 k-points), and is averaged over its equivalent sites and orientations. One at.% is one defect for each 100 of the crystal's atoms. PBEsol, RPBE and LAK take the same structure, scaled to their own volume of the crystal. It's the cold, dilute limit, with no phonons, clusters or Kondo effect, and with no spin–orbit coupling unless that is named.", "our tests": "In our r²SCAN tests on about ten symmetric defects in six good metals, a denser mesh or a smearing of 0.04 eV changed the resistivity by at most 2%, and a cell of half the size by at most 4% (or 5% for one very weak scatterer). On 28 impurities' places, about twice as many fresh starts of the same kinds found nothing lower by more than about 0.01 eV, but other kinds of start often did. The functionals' spread is no bound on the error.", "lab check": "This method passed its lab check on elemental metals. The main method differed from the measured residual resistivities of 67 solutes and vacancies, in 12 elemental metals, by 30% on average, where our limit for passing is 35%. The 6 vacancies were off by a factor of 1.6 on average (5 too high), and the 12 solutes in cobalt by a factor of 1.6 on average (11 too low). The worst was a magnetic solute, too low by a factor of 4.9 in r²SCAN, but within a quarter in three other functionals. The main method differed from 6 less certain values, among them Ru's only two, by a factor of 2.3 on average. We found no measurement for Rh, Ir or a compound.", "host": {"formula": "Pd2Si", "structure": "Fe2P type", "space group": "P-62m (189)", "a, b and c in r²SCAN, Å": [6.471, 6.471, 3.502], "note": "In r²SCAN this crystal distorts easily beside a defect, by an amount that depends on the cell's shape."}, "defects": [{"defect": "Si begun between the sites, with a host atom displaced", "the added resistivity in the dilute limit, in µΩ·cm per at.%, as a mean over directions": {"r²SCAN": 37.8, "PBEsol": 40.6, "RPBE": 35.7, "LAK": 33.2}, "the methods' range, as % of their mean": 20, "that resistivity along each axis, in r²SCAN": {"a": 46.6, "c": 20.4}, "that resistivity from the small cell, in r²SCAN": {"relaxed": 35.3}, "the relaxed defect, in r²SCAN": {"nearest atoms' distances from it, Å (and those of their sites in the perfect crystal)": ["3 Pd at 2.35 (2.02)", "3 Pd at 2.59 (2.78)", "1 Si at 2.78 (1.39)", "1 Si at 2.80 (2.11)"], "largest move of a host atom, Å": 1.39, "swelling of the crystal at a fixed number of sites, Å³, from the stress": 16.9, "Bader charge, e": 0.85}, "search": {"starts": 4, "of which ended in this form": 2, "next lowest ends, in r²SCAN": [{"eV higher, in the small cell": 3.1, "nearest atoms": {"Pd": 5, "Si": 2}, "shortest distance, Å": 2.19}]}, "doubts": ["Some of these results are doubtful; see the notes after them."], "notes_on_the_results": {"doubts": ["A host atom has moved 1.39 Å from its site, so the name says only how the defect began, and the method is less reliable for it.", "Its r²SCAN energy of formation is about 0.3 eV lower than in the small cell, and so may not have converged.", "Even the large cell's outer half moves by 0.06 Å (rms), where under 0.01 is usual, so the defect's resistivity and energy may depend on the cell.", "In r²SCAN, PBEsol, RPBE and LAK the program warns that the defect's disturbance fills the supercell."]}}, {"defect": "Pd between the sites", "the added resistivity in the dilute limit, in µΩ·cm per at.%, as a mean over directions": {"r²SCAN": 48.7, "PBEsol": 51.6, "RPBE": 46.2, "LAK": 44.3}, "the methods' range, as % of their mean": 15, "that resistivity along each axis, in r²SCAN": {"a": 57.6, "c": 30.9}, "that resistivity from the small cell, in r²SCAN": {"relaxed": 42.9}, "the relaxed defect, in r²SCAN": {"nearest atoms' distances from it, Å (and those of their sites in the perfect crystal)": ["2 Si at 2.41 (1.75)", "3 Pd at 2.61 (1.99)", "6 Pd at 2.95 (2.98)"], "largest move of a host atom, Å": 0.66, "swelling of the crystal at a fixed number of sites, Å³, from the stress": 19.1, "Bader charge, e": -0.4}, "search": {"starts": 4, "of which ended in this form": 2, "next lowest ends, in r²SCAN": [{"eV higher, in the large cell": 0.0, "nearest atoms": {"Si": 3, "Pd": 7}, "shortest distance, Å": 2.37}]}, "doubts": ["Some of these results are doubtful; see the notes after them."], "notes_on_the_results": {"doubts": ["A host atom has moved 0.66 Å from its site, so the name says only how the defect began, and the method is less reliable for it.", "Even the large cell's outer half moves by 0.06 Å (rms), where under 0.01 is usual, so the defect's resistivity and energy may depend on the cell.", "Another form lies within 0.04 eV, and may be the real one."]}}, {"defect": "a vacancy begun on the Si site 2c, with a host atom displaced", "the added resistivity in the dilute limit, in µΩ·cm per at.%, as a mean over directions": {"r²SCAN": 49.0, "PBEsol": 51.7, "RPBE": 46.6, "LAK": 44.2}, "the methods' range, as % of their mean": 16, "that resistivity along each axis, in r²SCAN": {"a": 58.6, "c": 29.9}, "that resistivity from the small cell, in r²SCAN": {"relaxed": 56.0, "with the host's atoms left on their sites": 54.4}, "the relaxed defect, in r²SCAN": {"nearest atoms' distances from the empty site, Å (and those of their sites in the perfect crystal)": ["3 Pd at 2.27 (2.41)", "2 Si at 2.37 (3.50)"], "largest move of a host atom, Å": 1.13, "swelling of the crystal at a fixed number of sites, Å³, from the stress": 0.9}, "search": {"starts": 1}, "doubts": ["Some of these results are doubtful; see the notes after them."], "notes_on_the_results": {"doubts": ["A host atom has moved 1.13 Å from its site, so the name says only how the defect began, and the method is less reliable for it.", "Even the large cell's outer half moves by 0.07 Å (rms), where under 0.01 is usual, so the defect's resistivity and energy may depend on the cell."]}}, {"defect": "a vacancy on the Si site 1b", "the added resistivity in the dilute limit, in µΩ·cm per at.%, as a mean over directions": {"r²SCAN": 33.3, "PBEsol": 32.4, "RPBE": 33.7, "LAK": 34.2}, "the methods' range, as % of their mean": 5, "that resistivity along each axis, in r²SCAN": {"a": 36.3, "c": 27.3}, "that resistivity from the small cell, in r²SCAN": {"relaxed": 38.7, "with the host's atoms left on their sites": 40.8}, "the relaxed defect, in r²SCAN": {"nearest atoms' distances from the empty site, Å (and those of their sites in the perfect crystal)": ["6 Pd at 2.35 (2.45)", "3 Pd at 2.61 (2.55)"], "largest move of a host atom, Å": 0.12, "swelling of the crystal at a fixed number of sites, Å³, from the stress": -8.2}, "search": {"starts": 1}, "doubts": ["Some of these results are doubtful; see the notes after them."], "notes_on_the_results": {"doubts": ["The small cell's value is 16% higher, so the large one's may not have converged."]}}, {"defect": "a vacancy on the Pd site 3f", "the added resistivity in the dilute limit, in µΩ·cm per at.%, as a mean over directions": {"r²SCAN": 13.8, "PBEsol": 14.8, "RPBE": 12.9, "LAK": 12.0}, "the methods' range, as % of their mean": 21, "that resistivity along each axis, in r²SCAN": {"a": 15.0, "c": 11.5}, "that resistivity from the small cell, in r²SCAN": {"relaxed": 14.7, "with the host's atoms left on their sites": 6.67}, "the relaxed defect, in r²SCAN": {"nearest atoms' distances from the empty site, Å (and those of their sites in the perfect crystal)": ["2 Si at 2.33 (2.45)", "2 Si at 2.40 (2.41)", "4 Pd at 2.62 (2.85)", "2 Pd at 2.65 (2.82)"], "largest move of a host atom, Å": 0.27, "swelling of the crystal at a fixed number of sites, Å³, from the stress": -6.0}, "search": {"starts": 1}, "doubts": ["Some of these results are doubtful; see the notes after them."], "notes_on_the_results": {"doubts": ["Even the large cell's outer half moves by 0.03 Å (rms), where under 0.01 is usual, so the defect's resistivity and energy may depend on the cell."]}}, {"defect": "a vacancy on the Pd site 3g", "the added resistivity in the dilute limit, in µΩ·cm per at.%, as a mean over directions": {"r²SCAN": 11.8, "PBEsol": 12.5, "RPBE": 11.2, "LAK": 10.6}, "the methods' range, as % of their mean": 16, "that resistivity along each axis, in r²SCAN": {"a": 12.4, "c": 10.7}, "that resistivity from the small cell, in r²SCAN": {"relaxed": 11.7, "with the host's atoms left on their sites": 6.61}, "the relaxed defect, in r²SCAN": {"nearest atoms' distances from the empty site, Å (and those of their sites in the perfect crystal)": ["1 Si at 2.59 (2.55)", "4 Si at 2.70 (2.65)", "2 Pd at 2.73 (2.82)", "4 Pd at 2.77 (2.85)"], "largest move of a host atom, Å": 0.13, "swelling of the crystal at a fixed number of sites, Å³, from the stress": -3.0}, "search": {"starts": 1}}, {"defect": "Si on the Pd site 3f", "the added resistivity in the dilute limit, in µΩ·cm per at.%, as a mean over directions": {"r²SCAN": 26.9, "PBEsol": 28.7, "RPBE": 25.2, "LAK": 23.8}, "the methods' range, as % of their mean": 19, "that resistivity along each axis, in r²SCAN": {"a": 31.5, "c": 17.5}, "that resistivity from the small cell, in r²SCAN": {"relaxed": 29.8, "with the host's atoms left on their sites": 43.0}, "the relaxed defect, in r²SCAN": {"nearest atoms' distances from it, Å (and those of their sites in the perfect crystal)": ["4 Pd at 2.54 (2.87)", "2 Pd at 2.55 (2.73)", "2 Si at 2.58 (2.34)", "2 Si at 2.59 (2.53)", "2 Pd at 3.06 (3.07)"], "largest move of a host atom, Å": 0.37, "distance from the site's middle, Å": 0.12, "swelling of the crystal at a fixed number of sites, Å³, from the stress": 4.3, "Bader charge, e": 0.53}, "search": {"starts": 1}, "doubts": ["Some of these results are doubtful; see the notes after them."], "notes_on_the_results": {"doubts": ["Even the large cell's outer half moves by 0.04 Å (rms), where under 0.01 is usual, so the defect's resistivity and energy may depend on the cell.", "In r²SCAN, PBEsol, RPBE and LAK the program warns that the defect's disturbance fills the supercell."]}}, {"defect": "Si on the Pd site 3g", "the added resistivity in the dilute limit, in µΩ·cm per at.%, as a mean over directions": {"r²SCAN": 31.0, "PBEsol": 33.0, "RPBE": 31.2, "LAK": 28.9}, "the methods' range, as % of their mean": 13, "that resistivity along each axis, in r²SCAN": {"a": 34.7, "c": 23.4}, "that resistivity from the small cell, in r²SCAN": {"relaxed": 30.1, "with the host's atoms left on their sites": 38.9}, "the relaxed defect, in r²SCAN": {"nearest atoms' distances from it, Å (and those of their sites in the perfect crystal)": ["4 Pd at 2.59 (2.77)", "2 Pd at 2.61 (2.93)", "1 Si at 2.75 (2.41)", "4 Si at 2.81 (2.69)"], "largest move of a host atom, Å": 0.35, "distance from the site's middle, Å": 0.14, "swelling of the crystal at a fixed number of sites, Å³, from the stress": 3.7, "Bader charge, e": 0.52}, "search": {"starts": 1}, "doubts": ["Some of these results are doubtful; see the notes after them."], "notes_on_the_results": {"doubts": ["Even the large cell's outer half moves by 0.04 Å (rms), where under 0.01 is usual, so the defect's resistivity and energy may depend on the cell.", "In r²SCAN, PBEsol, RPBE and LAK the program warns that the defect's disturbance fills the supercell."]}}, {"defect": "Pd on the Si site 2c", "the added resistivity in the dilute limit, in µΩ·cm per at.%, as a mean over directions": {"r²SCAN": 54.6, "PBEsol": 58.1, "RPBE": 51.4, "LAK": 48.4}, "the methods' range, as % of their mean": 18, "that resistivity along each axis, in r²SCAN": {"a": 64.8, "c": 34.1}, "that resistivity from the small cell, in r²SCAN": {"relaxed": 63.8, "with the host's atoms left on their sites": 53.4}, "the relaxed defect, in r²SCAN": {"nearest atoms' distances from it, Å (and those of their sites in the perfect crystal)": ["2 Si at 2.51 (3.50)", "3 Pd at 2.60 (2.41)", "6 Pd at 2.89 (2.65)"], "largest move of a host atom, Å": 0.99, "swelling of the crystal at a fixed number of sites, Å³, from the stress": 12.4, "Bader charge, e": -0.33}, "search": {"starts": 1}, "doubts": ["Some of these results are doubtful; see the notes after them."], "notes_on_the_results": {"doubts": ["The small cell's value is 17% higher, so the large one's may not have converged.", "A host atom has moved 0.99 Å from its site, so the name says only how the defect began, and the method is less reliable for it.", "Even the large cell's outer half moves by 0.07 Å (rms), where under 0.01 is usual, so the defect's resistivity and energy may depend on the cell."]}}, {"defect": "Pd begun on the Si site 1b, with a host atom displaced", "the added resistivity in the dilute limit, in µΩ·cm per at.%, as a mean over directions": {"r²SCAN": 88.1, "PBEsol": 92.8, "RPBE": 84.3, "LAK": 80.3}, "the methods' range, as % of their mean": 14, "that resistivity along each axis, in r²SCAN": {"a": 99.3, "c": 65.9}, "that resistivity from the small cell, in r²SCAN": {"relaxed": 73.1, "with the host's atoms left on their sites": 53.3}, "the relaxed defect, in r²SCAN": {"nearest atoms' distances from it, Å (and those of their sites in the perfect crystal)": ["2 Pd at 2.57 (2.28)", "1 Pd at 2.62 (1.98)", "2 Pd at 2.62 (2.34)", "2 Pd at 2.79 (2.87)", "1 Pd at 2.83 (2.84)", "1 Pd at 2.88 (2.91)"], "largest move of a host atom, Å": 1.17, "distance from the site's middle, Å": 0.57, "swelling of the crystal at a fixed number of sites, Å³, from the stress": 14.1, "Bader charge, e": -0.14}, "search": {"starts": 1}, "doubts": ["Some of these results are doubtful; see the notes after them."], "notes_on_the_results": {"doubts": ["The small cell's value is 17% lower, so the large one's may not have converged.", "A host atom has moved 1.17 Å from its site, so the name says only how the defect began, and the method is less reliable for it.", "Even the large cell's outer half moves by 0.06 Å (rms), where under 0.01 is usual, so the defect's resistivity and energy may depend on the cell."]}}], "off its composition": {"about": "The host's chemical potentials are those of dilute vacancies and antisites (and of any self-interstitials that were calculated) at a low temperature. An excess is held by the commonest of them, as long as that has under 2% of its sites at 400 °C. Near that limit, or near a switch, several defects share it. In our tests the given value was then up to 45% off at that limit, and up to severalfold or more at a switch. No second phase is allowed for, so a real compound may not get that far off its composition.", "energies of formation at the exact composition, eV": {"Si begun between the sites, with a host atom displaced": {"r²SCAN": 0.76, "PBEsol": 0.92, "RPBE": 0.67}, "Pd between the sites": {"r²SCAN": 0.76, "PBEsol": 0.92, "RPBE": 0.67}, "a vacancy begun on the Si site 2c, with a host atom displaced": {"r²SCAN": 1.28, "PBEsol": 1.72, "RPBE": 1.14}, "a vacancy on the Si site 1b": {"r²SCAN": 1.8, "PBEsol": 1.83, "RPBE": 1.6}, "a vacancy on the Pd site 3f": {"r²SCAN": 0.96, "PBEsol": 1.15, "RPBE": 0.89}, "a vacancy on the Pd site 3g": {"r²SCAN": 0.96, "PBEsol": 1.16, "RPBE": 0.88}, "Si on the Pd site 3f": {"r²SCAN": 2.32, "PBEsol": 2.53, "RPBE": 2.16}, "Si on the Pd site 3g": {"r²SCAN": 2.03, "PBEsol": 2.1, "RPBE": 1.82}, "Pd on the Si site 2c": {"r²SCAN": 1.34, "PBEsol": 1.69, "RPBE": 1.2}, "Pd begun on the Si site 1b, with a host atom displaced": {"r²SCAN": 3.29, "PBEsol": 3.49, "RPBE": 3.0}}, "the switch for Pd": "As the excess grows another defect takes it over, unless a second phase forms first. In equilibrium at 400 °C, with no vibrations, the fraction of their sites that each has at that switch is about 3e-04 in r²SCAN, 1e-04 in PBEsol and 9e-04 in RPBE.", "an excess of Pd, below the switch": {"is held by": {"r²SCAN": "Pd between the sites", "PBEsol": "Pd between the sites", "RPBE": "Pd between the sites"}, "added resistivity in the dilute limit, µΩ·cm for each at.% more Pd": {"r²SCAN": 146.0, "PBEsol": 155.0, "RPBE": 139.0}}, "an excess of Pd, above the switch": {"is held by": {"r²SCAN": "Pd on the Si site 2c", "PBEsol": "Pd on the Si site 2c", "RPBE": "Pd on the Si site 2c"}, "added resistivity in the dilute limit, µΩ·cm for each at.% more Pd": {"r²SCAN": 54.6, "PBEsol": 58.1, "RPBE": 51.4}}, "an excess of Si": {"is held by": {"r²SCAN": "Si begun between the sites, with a host atom displaced", "PBEsol": "Si begun between the sites, with a host atom displaced", "RPBE": "Si begun between the sites, with a host atom displaced"}, "added resistivity in the dilute limit, µΩ·cm for each at.% more Si": {"r²SCAN": 56.7, "PBEsol": 60.9, "RPBE": 53.6}}}, "series": ["The resistivity of compounds for wiring that are off their composition", "The resistivity of self-interstitials in conductors for wiring", "The resistivity of vacancies in conductors for wiring", "The resistivity of antisites in conductors for wiring"], "structures, in r²SCAN": {"crystal": {"primitive vectors, Å": [[0.0, 0.0, 3.502], [6.4713, 0.0, 0.0], [-3.2356, 5.6043, 0.0]], "atoms, Å": ["Si 0 3.7362 0", "Si 3.2356 1.8681 0", "Si 0 0 1.751", "Pd 4.7587 0 0", "Pd -2.3794 4.1212 0", "Pd 0.8563 1.4831 0", "Pd 2.5472 0 1.751", "Pd -1.2736 2.2059 1.751", "Pd 1.9621 3.3984 1.751"], "supercell, in primitive vectors": [[0, 2, 0], [0, 0, 2], [5, 0, 0]]}, "Si begun between the sites, with a host atom displaced": {"place in the crystal, Å": [0.0, 3.736, 2.112], "nearest atoms, from there": ["Si 0 0 0", "Pd -1.56 -1.71 -0.385", "Pd 2.261 -0.496 -0.385", "Pd -0.701 2.206 -0.385", "Pd -2.154 0.403 1.388", "Pd 0.728 -2.067 1.388", "Pd 1.426 1.664 1.388", "Si 0 0 2.78", "Si 0 0 -2.797", "Pd -2.273 0.413 -2.113", "Pd 0.778 -2.175 -2.113", "Pd 1.494 1.761 -2.113", "Si -0.025 -3.745 -0.358", "Si -3.231 1.894 -0.358", "Si 3.256 1.851 -0.358", "Pd -1.561 -1.71 3.16", "Pd 2.262 -0.497 3.16", "Pd -0.701 2.207 3.16", "Si 3.268 -1.903 1.387", "Si 0.014 3.782 1.387", "Si -3.282 -1.879 1.387", "Si 3.265 -1.899 -2.182", "Si 0.012 3.777 -2.182", "Si -3.277 -1.878 -2.182", "Pd 2.501 -3.626 -0.348", "Pd -4.391 -0.353 -0.348", "Pd 1.89 3.979 -0.348"]}, "Pd between the sites": {"place in the crystal, Å": [0.0, 3.736, 1.751], "nearest atoms, from there": ["Pd 0 0 0", "Si 0 0 -2.408", "Si 0 0 2.408", "Pd -1.856 -1.836 0", "Pd 2.518 -0.69 0", "Pd -0.662 2.526 0", "Pd -2.312 0.412 -1.79", "Pd 0.799 -2.209 -1.79", "Pd 1.513 1.796 -1.79", "Pd -2.312 0.412 1.79", "Pd 0.799 -2.209 1.79", "Pd 1.513 1.796 1.79", "Si -0.079 -3.651 0", "Si -3.122 1.894 0", "Si 3.201 1.757 0", "Pd -1.398 -1.635 3.549", "Pd 2.115 -0.393 3.549", "Pd -0.717 2.028 3.549", "Pd -1.398 -1.635 -3.549", "Pd 2.115 -0.393 -3.549", "Pd -0.717 2.028 -3.549", "Si 3.264 -1.897 -1.905", "Si 0.011 3.775 -1.905", "Si -3.275 -1.878 -1.905", "Si 3.264 -1.897 1.905", "Si 0.011 3.775 1.905", "Si -3.275 -1.878 1.905"]}, "a vacancy begun on the Si site 2c, with a host atom displaced": {"place in the crystal, Å": [0.0, 3.736, 0.0], "nearest atoms, from there": ["Pd -2.23 0.437 -0.001", "Pd 0.737 -2.15 -0.001", "Pd 1.494 1.713 -0.001", "Si 0 0 -2.367", "Si 0 0 2.374", "Pd -1.544 -1.693 1.76", "Pd 2.238 -0.491 1.76", "Pd -0.694 2.184 1.76", "Pd -1.545 -1.694 -1.759", "Pd 2.24 -0.491 -1.759", "Pd -0.694 2.185 -1.759", "Si 3.216 -1.89 0", "Si 0.029 3.73 0", "Si -3.245 -1.84 0", "Si -0.006 -3.717 1.741", "Si -3.216 1.864 1.741", "Si 3.222 1.854 1.741", "Si -0.006 -3.718 -1.741", "Si -3.217 1.865 -1.741", "Si 3.223 1.854 -1.741", "Pd -2.218 0.414 -3.464", "Pd 0.751 -2.128 -3.464", "Pd 1.467 1.714 -3.464", "Pd -2.219 0.414 3.465", "Pd 0.751 -2.129 3.465", "Pd 1.468 1.715 3.465"]}, "a vacancy on the Si site 1b": {"place in the crystal, Å": [0.0, 0.0, 1.751], "nearest atoms, from there": ["Pd 0.842 1.455 -1.638", "Pd 0.84 -1.457 -1.638", "Pd -1.681 0.001 -1.638", "Pd 0.842 1.455 1.638", "Pd 0.84 -1.457 1.638", "Pd -1.681 0.001 1.638", "Pd 2.611 -0.003 0", "Pd -1.303 2.262 0", "Pd -1.307 -2.26 0", "Si 0 0 3.393", "Si 0 0 -3.393", "Pd 1.97 3.42 0", "Pd 1.977 -3.416 0", "Pd -3.946 -0.004 0", "Si 3.206 1.844 -1.699", "Si -3.2 1.855 -1.699", "Si -0.006 -3.699 -1.699", "Si 3.206 1.844 1.699", "Si -3.2 1.855 1.699", "Si -0.006 -3.699 1.699", "Si -0.005 3.699 -1.702", "Si 3.206 -1.845 -1.702", "Si -3.201 -1.854 -1.702", "Si -0.005 3.699 1.702", "Si 3.206 -1.845 1.702", "Si -3.201 -1.854 1.702"]}, "a vacancy on the Pd site 3f": {"place in the crystal, Å": [4.759, 0.0, 0.0], "nearest atoms, from there": ["Si 1.626 0 1.676", "Si 1.626 0 -1.676", "Si -1.544 1.834 0", "Si -1.544 -1.834 0", "Pd 0.266 -2.047 1.616", "Pd 0.266 2.047 1.616", "Pd 0.266 -2.047 -1.616", "Pd 0.266 2.047 -1.616", "Pd -2.118 0 1.597", "Pd -2.118 0 -1.597", "Pd 2.531 1.489 0", "Pd 2.531 -1.489 0", "Pd -0.011 0 3.505", "Pd -0.011 0 -3.505", "Si 1.688 -3.726 0", "Si 1.688 3.726 0", "Pd -0.674 -4.137 0", "Pd -0.674 4.137 0", "Pd -3.929 1.484 0", "Pd -3.929 -1.484 0", "Si -1.512 1.857 3.516", "Si -1.512 -1.857 3.516", "Si -1.512 1.857 -3.516", "Si -1.512 -1.857 -3.516"]}, "a vacancy on the Pd site 3g": {"place in the crystal, Å": [2.547, 0.0, 1.751], "nearest atoms, from there": ["Si -2.589 0 0", "Si 0.7 1.91 -1.778", "Si 0.7 -1.91 -1.778", "Si 0.7 1.91 1.778", "Si 0.7 -1.91 1.778", "Pd 2.154 0 -1.684", "Pd 2.154 0 1.684", "Pd -1.658 1.461 -1.677", "Pd -1.658 -1.461 -1.677", "Pd -1.658 1.461 1.677", "Pd -1.658 -1.461 1.677", "Pd -0.465 3.356 0", "Pd -0.465 -3.356 0", "Pd 2.591 -2.214 0", "Pd 2.591 2.214 0", "Pd 0.008 0 3.453", "Pd 0.008 0 -3.453", "Si 3.899 0 0", "Si -2.496 0 3.473", "Si -2.496 0 -3.473", "Pd -3.842 2.186 0", "Pd -3.842 -2.186 0", "Pd -4.265 0 -1.781", "Pd -4.265 0 1.781"]}, "Si on the Pd site 3f": {"place in the crystal, Å": [4.759, 0.0, 0.0], "nearest atoms, from there": ["Si -0.119 0 0", "Si 1.773 0 1.775", "Si 1.773 0 -1.775", "Pd 0.223 -1.961 1.575", "Pd 0.223 1.961 1.575", "Pd 0.223 -1.961 -1.575", "Pd 0.223 1.961 -1.575", "Pd -2.111 0 1.591", "Pd -2.111 0 -1.591", "Si -1.718 2.022 0", "Si -1.718 -2.022 0", "Pd 2.549 1.504 0", "Pd 2.549 -1.504 0", "Pd -0.009 0 3.542", "Pd -0.009 0 -3.542", "Si 1.731 -3.767 0", "Si 1.731 3.767 0", "Pd -0.633 -4.159 0", "Pd -0.633 4.159 0", "Pd -4.002 1.477 0", "Pd -4.002 -1.477 0", "Si -1.523 1.858 3.59", "Si -1.523 -1.858 3.59", "Si -1.523 1.858 -3.59", "Si -1.523 -1.858 -3.59"]}, "Si on the Pd site 3g": {"place in the crystal, Å": [2.547, 0.0, 1.751], "nearest atoms, from there": ["Si -0.141 0 0", "Pd 2.023 0 -1.464", "Pd 2.023 0 1.464", "Pd -1.623 1.419 -1.573", "Pd -1.623 -1.419 -1.573", "Pd -1.623 1.419 1.573", "Pd -1.623 -1.419 1.573", "Si 0.712 2.005 -1.775", "Si 0.712 -2.005 -1.775", "Si 0.712 2.005 1.775", "Si 0.712 -2.005 1.775", "Si -2.892 0 0", "Pd -0.518 3.439 0", "Pd -0.518 -3.439 0", "Pd 0.03 0 3.484", "Pd 0.03 0 -3.484", "Pd 2.799 -2.346 0", "Pd 2.799 2.346 0", "Si 4.018 0 0", "Si -2.428 0 3.492", "Si -2.428 0 -3.492", "Pd -4.026 2.12 0", "Pd -4.026 -2.12 0", "Pd -4.287 0 -1.914", "Pd -4.287 0 1.914"]}, "Pd on the Si site 2c": {"place in the crystal, Å": [0.0, 3.736, 0.0], "nearest atoms, from there": ["Pd 0 0 0", "Si 0 0 2.51", "Si 0 0 -2.51", "Pd -2.566 0.42 0", "Pd 0.919 -2.432 0", "Pd 1.647 2.012 0", "Pd -1.54 -1.714 1.748", "Pd 2.254 -0.477 1.748", "Pd -0.714 2.19 1.748", "Pd -1.54 -1.714 -1.748", "Pd 2.254 -0.477 -1.748", "Pd -0.714 2.19 -1.748", "Si 3.274 -1.883 0", "Si -0.006 3.777 0", "Si -3.268 -1.894 0", "Pd -2.26 0.406 3.435", "Pd 0.779 -2.16 3.435", "Pd 1.481 1.755 3.435", "Pd -2.26 0.406 -3.435", "Pd 0.779 -2.16 -3.435", "Pd 1.481 1.755 -3.435", "Si -0.005 -3.788 1.773", "Si -3.278 1.898 1.773", "Si 3.283 1.89 1.773", "Si -0.005 -3.788 -1.773", "Si -3.278 1.898 -1.773", "Si 3.283 1.89 -1.773"]}, "Pd begun on the Si site 1b, with a host atom displaced": {"place in the crystal, Å": [0.0, 0.0, 1.751], "nearest atoms, from there": ["Pd 0.565 0.046 0", "Pd -1.713 0.027 -1.604", "Pd -1.713 0.027 1.604", "Pd -1.145 -2.27 0", "Pd -1.178 2.282 0", "Pd 0.85 -1.619 -1.998", "Pd 0.85 -1.619 1.998", "Pd 0.833 1.686 -1.955", "Pd 0.833 1.686 1.955", "Pd 2.914 -1.107 0", "Si -0.146 0.04 3.437", "Si -0.146 0.04 -3.437", "Pd 1.607 -3.558 0", "Pd 2.05 3.332 0", "Pd -3.988 0.03 0", "Si -3.205 -1.837 -1.615", "Si -3.205 -1.837 1.615", "Si -3.263 1.872 -1.629", "Si -3.263 1.872 1.629", "Si -0.047 3.818 -1.634", "Si -0.047 3.818 1.634", "Si 3.208 1.898 -1.838", "Si 3.208 1.898 1.838", "Si -0.051 -3.787 -1.813", "Si -0.051 -3.787 1.813", "Pd 2.503 0.103 3.522", "Pd 2.503 0.103 -3.522"]}}, "run_times": ["r²SCAN relaxation of the perfect crystal (9 atoms): 19 s on 8 vCPUs (AMD EPYC).", "r²SCAN relaxations from several starts, without symmetry, in the DFT code, 10 runs (80 to 82 atoms): 392 to 2,334 s each on 16 vCPUs (AMD EPYC).", "r²SCAN search for lower electronic states in the DFT code, 10 runs (80 to 82 atoms): 369 to 1,795 s each on 16 vCPUs (AMD EPYC).", "PBEsol stresses of the perfect crystal, for its volume, in the DFT code (9 atoms): 35 s on 8 vCPUs (AMD EPYC).", "PBEsol search for lower electronic states in the DFT code, 9 runs (80 to 82 atoms): 181 to 614 s each on 16 vCPUs (AMD EPYC).", "RPBE stresses of the perfect crystal, for its volume, in the DFT code (9 atoms): 41 s on 8 vCPUs (AMD EPYC).", "RPBE search for lower electronic states in the DFT code, 9 runs (80 to 82 atoms): 217 to 984 s each on 16 vCPUs (AMD EPYC, Intel Xeon).", "r²SCAN relaxation, 11 runs (179 to 181 atoms): 221 to 916 s each on 16 vCPUs (AMD EPYC).", "r²SCAN residual resistivity in the DFT code, 27 runs (80 to 181 atoms): 99 to 745 s each on 16 vCPUs (AMD EPYC).", "PBEsol residual resistivity in the DFT code, 9 runs (179 to 181 atoms): 341 to 649 s each on 16 vCPUs (AMD EPYC).", "RPBE residual resistivity in the DFT code, 9 runs (179 to 181 atoms): 362 to 611 s each on 16 vCPUs (AMD EPYC).", "LAK stresses of the perfect crystal, for its volume, in the DFT code (9 atoms): 40 s on 8 vCPUs (AMD EPYC).", "LAK residual resistivity in the DFT code, 5 runs (179 to 181 atoms): 353 to 772 s each on 16 vCPUs (AMD EPYC, Intel Xeon).", "r²SCAN single point on the perfect supercell in the DFT code, 2 runs (81 to 180 atoms): 33 to 75 s each on 16 vCPUs (AMD EPYC).", "PBEsol single point on the perfect supercell in the DFT code (180 atoms): 55 s on 16 vCPUs (AMD EPYC).", "RPBE single point on the perfect supercell in the DFT code (180 atoms): 58 s on 16 vCPUs (AMD EPYC).", "r²SCAN stresses of the perfect crystal, for its volume, in the DFT code (9 atoms): 37 s on 8 vCPUs (AMD EPYC).", "LAK residual resistivity in the DFT code, in which at least one calculation stopped for want of memory, 5 runs: 69 to 232 s each on 16 vCPUs (AMD EPYC).", "LAK residual resistivity in the DFT code, 5 runs (179 to 180 atoms): 31 to 46 s each on one H200.", "PBEsol search for lower electronic states in the DFT code, in which at least one calculation stopped for want of memory: 781 s on 16 vCPUs (AMD EPYC).", "PBEsol search for lower electronic states in the DFT code (81 atoms): 36 s on one H200.", "RPBE search for lower electronic states in the DFT code, in which at least one calculation stopped for want of memory: 996 s on 16 vCPUs (AMD EPYC).", "RPBE search for lower electronic states in the DFT code (81 atoms): 34 s on one H200.", "r²SCAN residual resistivity in the DFT code, in which at least one calculation stopped for want of memory: 71 s on 16 vCPUs (AMD EPYC).", "r²SCAN residual resistivity in the DFT code (180 atoms): 46 s on one H200.", "PBEsol residual resistivity in the DFT code, in which at least one calculation stopped for want of memory: 70 s on 16 vCPUs (AMD EPYC).", "PBEsol residual resistivity in the DFT code (180 atoms): 29 s on one H200.", "RPBE residual resistivity in the DFT code, in which at least one calculation stopped for want of memory: 64 s on 16 vCPUs (AMD EPYC).", "RPBE residual resistivity in the DFT code (180 atoms): 36 s on one H200."]}